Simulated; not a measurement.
{"film": "amorphous Ga–Zn oxide (Ga:Zn = 5:1)", "defect": "one added H", "method": "Plane-wave PAW DFT in VASP 6.6.1, with the potentials In_d, Ga_d_GW, Zn, O and H, at 450 eV, in a periodic amorphous cell of about 72 metal atoms, made self-consistent at the one k-point (¼, ¼, ¼). Each run begins with a rough one in PBEsol, which in a charged cell gives a BRMIX warning, as it starts from neutral atoms. Every run is a single point at a structure that r²SCAN relaxed in our DFT code, in a cell that a learned potential had quenched. A defect's structure is a minimum from a search about one site. It needn't be the lowest there, nor its charge the stable one. The cell has one defect for about 100 O, and a uniform background cancels any charge. Its O are matched to the perfect film's by the least movement, which also names any vacant site, and a distance from the defect is from the nearest of that site and its H. The O K edge is the absorption of X-rays by one O's 1s electron, in the dipole approximation, as the mean of three polarisations. The cell is made self-consistent, without spin, with a whole 1s electron or half of one taken from that O and from the cell, in the meta-GGA r²SCAN or LAK. With that density held, the empty levels are found at four special k-points. A line's energy is its level, plus the cost in total energy of the whole hole in the same functional, plus one constant for each method, which puts crystalline ZnO's highest peak at 537.6 eV, the median of seven published spectra, which span 1.1 eV. Lines are Gaussians, 1 eV wide at half height, and there are no vibrations or excitations of a second electron. Everything is for 528 to 548 eV. The edge is where the cross-section first reaches 0.25 Mb, the mean energy is weighted by it, and a peak is a maximum that stands out by 3% of the highest. An initial-state shift is the depth of r²SCAN's 1s level with no hole, less the mean in the perfect cell. For that, the levels of the half of the atoms that lie furthest from the defect are aligned with the perfect cell's. The O is the hydroxyl's, or at a vacancy the one within 4 Å whose level the vacancy changes most, up or down. It's compared with the O at the same site of the perfect film. A film's spectrum would be the mean over all its O. The initial-state shifts aren't corrected for the charged defect's periodic images or background. In, Ga and Zn count as bonded to O within 2.65, 2.35 and 2.5 Å, and to H within 2.45, 2.2 and 2.25, and H to O within 1.3.", "film's_making": "The film is modelled by 8 cubic, periodic and stoichiometric cells of 174 atoms, with no surface and no hydrogen of their own. A learned potential cooled each from a melt, at 10 K/ps from 1,900 to 700 K, at no pressure. r²SCAN relaxed the cells to zero pressure, though a cube keeps a shear stress of about 1 GPa, and aged them: it put a vacancy (neutral, and +2) or a proton at each O, or a hydride beside each metal atom, relaxed, undid that and relaxed again, and kept any form that was over 0.04 eV lower with no O–O or metal–metal bond. A wider search can still find lower ones. A sputtered or ALD film isn't made so, and its structure may differ.", "known_errors": "At three sites in r²SCAN with a whole hole, a 3×3×3 mesh in place of the four k-points changed the cross-section by 1% on average, and moved the edge and peaks by at most 0.1 eV, though a faint peak can come or go. No larger cell was tried, and no second code has repeated a spectrum.", "lab_check": "Six measured peaks of crystalline β-Ga₂O₃, In₂O₃ and Mg(OH)₂ were compared with our nearest ones. On the scale that we had fixed beforehand, from the highest peaks of ZnO and MgO, r²SCAN's with a whole hole were 1.0 eV off on average, or 30% of the peaks' spacing, which misses our bar of 15%. That matched different peaks of MgO, so after seeing the spectra we set the scale here on ZnO alone. On it the miss is 0.5 eV (15%) with a whole hole in either functional, which is no fresh test. Half a hole does as well on the oxides, but gives no separate first peak in the hydroxide. The heights weren't checked, and we found no measured spectrum of a film like these or of a defect.", "series": "O K edges: added H atoms in amorphous Ga–Zn oxide (Ga:Zn = 5:1)", "cell": {"name": "cell 3, site 92", "atoms_with_no_defect": "Ga60 Zn12 O102", "side_Å": 12.83, "film's_density_g/cm³": 5.2}, "charge": "+1", "hydrogen_is": "a hydroxyl", "atoms_within_4_Å_of_the_defect_or_described_below,_by_their_numbers_in_this_cell,_xyz_in_Å": "H 174: 0.00 0.00 0.00; O 90: 0.30 0.27 0.88; Ga 31: 2.12 0.14 1.37; Ga 51: -0.85 0.23 2.45; O 160: 1.35 -0.50 -2.26; O 88: -0.24 1.94 -2.10; O 98: -1.11 2.81 0.44; Ga 11: 1.47 1.29 -2.36; O 92: -0.22 -2.63 -1.62; O 136: -2.92 -1.36 -0.42; O 119: 1.93 2.49 -0.98; Ga 6: 0.20 3.33 -0.81; O 130: -1.66 -0.25 -3.02; O 125: 2.99 -1.43 1.10; Ga 40: -1.93 -2.77 -1.02; O 81: -2.35 -0.85 2.51; Ga 33: -0.11 -1.43 -3.25; O 106: -0.05 -1.14 3.40; O 93: 0.91 -3.37 1.00; Zn 67: -3.19 0.01 -1.78; O 78: 1.85 0.77 3.06; O 118: -1.20 1.92 3.01; O 99: -3.61 1.25 -0.34; O 133: 3.61 1.07 0.74", "O": "atom 90", "is": "a hydroxyl's O", "neighbours_(and_how_many_O_each_metal_has)": "Ga at 1.89 Å (4 O), Ga at 1.94 Å (4 O); H at 0.968 Å", "from_the_defect_Å": 0.97, "in_the_perfect_film": "Ga at 1.79 Å (4 O), Ga at 1.81 Å (4 O)", "moved_from_there_Å": 0.22, "initial-state_shift_in_r²SCAN_eV": 1.64, "of_which_the_change_from_the_perfect_film_eV": 2.42, "absorption_in_the_perfect_film": {"cross-section_in_Mb_at_every_0.5_eV_from_528_eV": {"r²SCAN, whole hole": "0.00 0.00 0.00 0.00 0.00 0.02 0.09 0.23 0.37 0.62 1.01 1.18 1.16 1.11 0.96 0.75 0.60 0.56 0.60 0.66 0.61 0.49 0.46 0.47 0.43 0.36 0.30 0.29 0.30 0.33 0.35 0.39 0.39 0.36 0.37 0.40 0.39 0.41 0.46 0.49 0.50", "r²SCAN, half a hole": "0.00 0.00 0.00 0.00 0.01 0.02 0.07 0.15 0.27 0.44 0.64 0.83 1.13 1.41 1.31 1.00 0.83 0.82 0.89 0.91 0.76 0.63 0.63 0.64 0.58 0.46 0.39 0.36 0.36 0.37 0.42 0.46 0.45 0.42 0.42 0.42 0.43 0.46 0.49 0.50 0.51", "LAK, whole hole": "0.00 0.00 0.00 0.00 0.00 0.02 0.11 0.23 0.37 0.66 1.04 1.16 1.15 1.11 0.94 0.74 0.59 0.54 0.59 0.64 0.55 0.43 0.42 0.44 0.42 0.35 0.29 0.28 0.30 0.33 0.36 0.38 0.37 0.36 0.37 0.40 0.40 0.41 0.46 0.50 0.49"}, "peaks_in_eV_(and_Mb)": {"r²SCAN, whole hole": "533.5 (1.18), 537.6 (0.67), 543.8 (0.40)", "r²SCAN, half a hole": "534.6 (1.43), 537.3 (0.92)", "LAK, whole hole": "533.5 (1.16), 537.5 (0.64)"}, "edge_eV": {"r²SCAN, whole hole": 531.58, "r²SCAN, half a hole": 531.92, "LAK, whole hole": 531.58}, "mean_energy_eV": {"r²SCAN, whole hole": 538.3, "r²SCAN, half a hole": 538.6, "LAK, whole hole": 538.28}}, "absorption_with_the_defect": {"cross-section_in_Mb_at_every_0.5_eV_from_528_eV": {"r²SCAN, whole hole": "0.00 0.00 0.00 0.00 0.00 0.00 0.00 0.00 0.00 0.00 0.00 0.02 0.07 0.17 0.61 1.48 1.97 2.06 1.71 1.07 0.65 0.57 0.63 0.66 0.59 0.46 0.41 0.43 0.46 0.48 0.49 0.54 0.51 0.42 0.37 0.39 0.43 0.40 0.36 0.40 0.52", "r²SCAN, half a hole": "0.00 0.00 0.00 0.00 0.00 0.00 0.00 0.00 0.00 0.00 0.00 0.01 0.03 0.09 0.25 0.57 0.94 1.21 1.49 1.82 1.53 0.99 0.91 1.01 0.88 0.63 0.53 0.56 0.57 0.57 0.63 0.66 0.60 0.50 0.47 0.50 0.49 0.42 0.41 0.50 0.58", "LAK, whole hole": "0.00 0.00 0.00 0.00 0.00 0.00 0.00 0.00 0.00 0.00 0.01 0.05 0.12 0.20 0.67 1.62 2.16 2.02 1.43 0.90 0.61 0.57 0.63 0.63 0.54 0.43 0.39 0.41 0.44 0.45 0.47 0.53 0.52 0.43 0.36 0.38 0.42 0.40 0.35 0.38 0.49"}, "peaks_in_eV_(and_Mb)": {"r²SCAN, whole hole": "536.4 (2.07), 539.4 (0.66), 543.6 (0.54), 546.0 (0.43)", "r²SCAN, half a hole": "537.6 (1.82), 539.5 (1.01), 543.4 (0.66)", "LAK, whole hole": "536.1 (2.18), 539.2 (0.64), 543.7 (0.54), 546.1 (0.42)"}, "edge_eV": {"r²SCAN, whole hole": 534.65, "r²SCAN, half a hole": 535.0, "LAK, whole hole": 534.6}, "mean_energy_eV": {"r²SCAN, whole hole": 539.49, "r²SCAN, half a hole": 540.27, "LAK, whole hole": 539.4}}, "change_from_the_perfect_film_eV": {"edge": {"r²SCAN, whole hole": 3.08, "r²SCAN, half a hole": 3.08, "LAK, whole hole": 3.02}, "mean energy": {"r²SCAN, whole hole": 1.19, "r²SCAN, half a hole": 1.67, "LAK, whole hole": 1.12}}, "run_times": ["r²SCAN ground state, with core levels and field gradients, in VASP, 2 runs (174 to 175 atoms): 544 to 633 s each on 16 vCPUs (AMD EPYC, Intel Xeon).", "r²SCAN single point with a core hole, and its absorption at that density, in VASP, 2 runs (174 to 175 atoms): 2,110 to 4,203 s each on 16 vCPUs (AMD EPYC).", "r²SCAN single point with half a core hole, and its absorption at that density, in VASP, 2 runs (174 to 175 atoms): 1,578 to 1,666 s each on 16 vCPUs (Intel Xeon).", "LAK single point with a core hole, and its absorption at that density, in VASP, 2 runs (174 to 175 atoms): 1,760 to 2,603 s each on 16 vCPUs (AMD EPYC, Intel Xeon).", "LAK ground state, with core levels and field gradients, in VASP, 2 runs (174 to 175 atoms): 546 to 812 s each on 16 vCPUs (AMD EPYC)."]}